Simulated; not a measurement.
{"step": "Al(CH3CH(CH2)CH3)3* → Al(CH3CH(CH2)CH3)2* + CH3CH(CH2)CH3*", "covered_by": "CH3CH(CH2)CH3*, 5 in the cell, or 2.7 a nm²", "abbreviations": {"CH3CH(CH2)CH3": "isobutyl, C4H9"}, "face": "θ-CuAl₂(001)", "about": "Part of a network of reactions for the thermal atomic layer deposition of CuAl2 on itself. The slab was cut from the crystal at rev-vdW-DF2's lattice (a = 6.044, c = 4.870 Å), and is 7.1 Å thick, with its lowest 55% of atoms held and Al outermost. In rev-vdW-DF2 it had the lowest surface energy of 29 endings of 9 low-index faces that aren't polar, each in its smallest cell, at chemical potentials midway between those of the film's equilibria with its two neighbouring solids. In rev-vdW-DF2's tests of this slab with Cl, CO and an adatom, a finer k-mesh than the energies' moved an energy of adsorption by up to 0.07 eV (5.8%), a wider cell (where the site was the same) by 0.02 eV (1.8%), and more held layers by 0.10 eV (8.0%), where the percentages are of those energies' mean size. The film is taken to be this form of the crystal, though it may grow in another, or be amorphous.", "method": "Plane-wave PAW DFT in our DFT code. rev-vdW-DF2 made the structures and vibrations, from starts that learned potentials proposed, and r²SCAN+rVV10, optB88-vdW and RPBE are single points on those structures. optB88-vdW is close kin to rev-vdW-DF2, so their agreement shows little. RPBE has no dispersion, so it binds large fragments too weakly, to the slab and to each other. A star marks what is adsorbed. Energies are electronic, with no zero-point energy unless they say so. PET-MAD ran with D3 dispersion. The slab is Al80Cu30, with its lowest 60 atoms held, in a cell of 1.83 nm² by 27.5 Å, with a dipole correction. Its k-mesh is 2×2 shifted for structures and 3×3 for energies, which are extrapolated from a Gaussian smearing of 0.2 eV. Each energy had a search for lower electronic states. rev-vdW-DF2's also tested for a magnet, and the other methods have spin only where it found one. In a bond or a structure the slab's atoms are marked (s) and the layer's (l), and z is from the slab's highest atom under the layer alone. Atoms count as bonded within 1.22 times the sum of their covalent radii plus 0.1 Å, and hollows of different stacking aren't told apart. Wavenumbers are with the slab held still, so by the reduced mass the stretch of a bond to one of its atoms is too low, by up to about half where that atom is much the lighter. The layer is held still too, so the stretch of a heavy atom's bond to one of its light atoms can be several times too low. The layer's copies are spectators, and whatever the equation names is added to them. Every structure has that same count, which stay whole on the slab but are arranged anew, and its energy is taken against the layer alone, as its own search arranged it, which needn't be the lowest way. What is added can squeeze the spectators into the rest of a small cell, which can cost more than on a wide face at this coverage. Only a metal atom that is added, bare or in a complex, may bond to spectators, and not if one of its ligands is their like. Any other bond to one counts as another species, and so as another step. Whether such a layer would form, or last at a process's temperature, isn't tested here. Each reactant and product is at its lowest found, in a cell of its own with the whole layer. But Al(CH3CH(CH2)CH3)3* was sought by landing the free molecule, so a lower form may lie behind a barrier. A path may pass through such a form, and the values still count from the given one.", "the_layer_alone_in_rev-vdW-DF2": {"copies_by_their_bonds": {"C to 1 Al": 5}}, "search": "The learned potential PET-MAD began 18 scans and 40 guesses with the bonds half made, tried tops in 64 further arrangements of the spectators, and refined the lowest. DFT tried 4 of its lowest paths, and a lower one may exist. Moves between sites, of the spectators too, are taken to be faster than the step.", "known_errors": ["Against 15 barriers of small molecules on Ru, Rh, Ir and NiAl, derived from measurements (three are those of functionals that match molecular beams, one of them RPBE), the mean absolute error was 0.41 eV (46% of the mean size) in rev-vdW-DF2, 0.50 (55%) in r²SCAN+rVV10, 0.35 (39%) in optB88-vdW and 0.16 (18%) in RPBE. On average rev-vdW-DF2 put the 7 from the gas 0.56 eV (77%) too low, the 5 splittings on the surface 0.29 eV (31%) too low and the 3 recombinations 0.28 eV (22%) too high. In rev-vdW-DF2, 29 differences between them of over 0.2 eV (0.87 on average) were 58% off, and 86% had the right sign. So rev-vdW-DF2 missed our pass mark (0.2 eV and 25%, with differences under 50% off and 85% right in sign). RPBE met it. Trends between faces are barely tested. No measured case had a halogen, a precursor or a large ligand, or was on Mo or a silicide.", "In all 26 whole reactions that were checked against tabulated enthalpies (of metal halides, carbonyls and RuO₄), all four methods put the way from the gaseous precursor to the film too far uphill, by a mean 1.6 to 1.9 eV a molecule (47% to 57% of the mean size). Their spread doesn't show this error, and how it's shared among the steps is unknown.", "That check is of clean faces. Among spectators only two values were checked, water's binding among O on Ru and CO's barrier to burning among O on Rh (with 0.44 of a layer, against the measured 0.5), and the mean absolute error was 0.18 eV (20% of the mean size) in rev-vdW-DF2, 0.33 (37%) in r²SCAN+rVV10, 0.18 (21%) in optB88-vdW and 0.27 (30%) in RPBE. These are too few for a pass.", "A lower arrangement may exist. A fragment that is no step's reactant has seldom had such a start.", "Of 161 random states and tops on covered faces, a search twice as long from another seed found one lower by over 0.1 eV for 29 (18%), by 1.12 eV at most, and only a higher one for 25. It found one for 1 of the 2 that had none.", "In 14 random cases with no spin in the narrower cells, VASP's r²SCAN+rVV10 gave the saddles' heights over their two ends within 0.008 eV of this program's on average (1.0% of their mean size), and 0.04 eV at worst."], "outcome": "On the lowest proposed path DFT found no saddle, and its start relaxed straight to the products. The top is no stationary point: DFT relaxed it with its reacting coordinates held where PET-MAD's path was highest, and with springs on any other bond within the adsorbate that was about to part.", "top_above_the_reactants_eV": {"covered": {"rev-vdW-DF2": 0.22, "r²SCAN+rVV10": 0.38, "optB88-vdW": 0.2, "RPBE": 0.3, "range": "0.18 eV, 65% of their mean size (0.18 eV without RPBE)"}}, "top_above_the_free_molecule_eV": {"covered": {"rev-vdW-DF2": -0.99, "r²SCAN+rVV10": -1.12, "optB88-vdW": -1.35, "RPBE": 2.4, "range": "3.75 eV, 256% of their mean size (0.36 eV without RPBE)", "signs": "differ, but only by RPBE's"}}, "entrance": "PET-MAD pressed the molecule through the layer onto the slab and lifted it off in several ways, and DFT relaxed only the highest point of the lowest one or two, with the height of its centre held and springs that keep its bonds from stretching far, which can raise it. A point whose layer then moved by over 0.8 Å is passed over, so the easiest way in may be lower. It lay 6.2 Å from the slab, and at 0.19 eV against the free molecule in rev-vdW-DF2. It was still 1.0 Å above the layer there, so that energy probably comes from bending the molecule or rearranging the layer, which weren't told apart. It may be a real cost of getting ready to bind, or may be the search's. The layer moved by up to 0.7 Å in that relaxation, so a point further in may lie higher.", "rates": {"about": "By transition-state theory, at kT/h over the highest in free energy of the top and the two sides, with no tunnelling, diffusion or count of equivalent paths. Where two fragments meet, a constant is per site, and is to be multiplied by both coverages. The adsorbate's atoms vibrate harmonically on a rigid slab, with imaginary modes and those under 50 cm⁻¹ raised to that, which understates the entropy of what is loosely bound. They leave out the layer's own vibrations and the entropy of its arrangements. The products apart have no energy here, so no rise to them is counted.", "°C": [200, 300, 400], "forward": {"rev-vdW-DF2_zero_point_change_to_the_top_eV": 0.0, "rev-vdW-DF2_prefactor_over_the_top_at_300_°C_per_s": "5.5e+12", "log10_rate_constant_per_s": {"rev-vdW-DF2": [10.4, 10.8, 11.1], "r²SCAN+rVV10": [8.7, 9.5, 10.0], "optB88-vdW": [10.6, 11.0, 11.3], "RPBE": [9.6, 10.2, 10.6], "range": [1.9, 1.5, 1.3], "range_without_RPBE": [1.9, 1.5, 1.3]}}, "from_the_gas": {"about": "Of an ideal gas that is trapped at every collision, and then either leaves or takes this step, on 15 sites a nm². It assumes a free way to where the path begins, which may be a ready hole in the layer, so the real chance may be orders of magnitude lower.", "collisions_per_site_and_s_at_10_Pa": [5700.0, 5200.0, 4800.0], "log10_chance_per_collision_if_the_way_in_is_free": {"rev-vdW-DF2": [0.0, -0.1, -0.8], "r²SCAN+rVV10": [0.0, 0.0, -0.2], "optB88-vdW": [0.0, 0.0, 0.0], "RPBE": [-34.0, -29.3, -26.0], "range": [34.0, 29.3, 26.0], "range_without_RPBE": [0.0, 0.1, 0.8]}}}, "in_rev-vdW-DF2": {"apart": {"Al(CH3CH(CH2)CH3)3*": "Al to 2 Al; C to 1 Al"}, "along_the_path": {"top": {"eV_against_the_top_on_the_structures_mesh": 0.0, "parting_Al1–C28_Å": 2.91, "bonded": "Al to 2 Al; C to 1 Al"}, "after": {"eV_against_the_top_on_the_structures_mesh": -0.11, "parting_Al1–C28_Å": 3.56, "bonded": "Al to 3 Al; C to 1 Al"}}, "at_the_top": {"bonds_to_the_slab_Å": {"Al1–Al(s)": [2.78, 2.84], "C28–Al(s)": [2.04]}, "own_bonds_Å": {"Al1–C2": 2.0, "C2–C5": 1.54, "C5–C7": 1.53, "C5–C11": 1.53, "Al1–C15": 2.02, "C15–C18": 1.55, "C18–C20": 1.53, "C18–C24": 1.53, "C28–C31": 1.54, "C31–C33": 1.53, "C31–C37": 1.53}, "bader_charge_e": -0.64, "bader_charges_e": {"Al1": 1.5, "C2": -0.66, "C5": 0.09, "C7": 0.02, "C11": 0.02, "C15": -0.68, "C18": 0.08, "C20": 0.01, "C24": 0.02, "C28": -0.65, "C31": 0.08, "C33": 0.02, "C37": 0.01}, "work_function_eV": {"the_layer_alone": 4.11, "with_it": 4.01}, "wavenumbers_cm-1": "32 53 56 62 64 79 88 91 98 105 114 118 133 149 158 182 198 224 240 241 250 266 279 291 298 326 342 368 389 394 409 416 426 520 556 581 625 633 669 805 806 808 895 897 899 923 929 931 932 935 946 984 993 997 1006 1042 1053 1120 1132 1140 1143 1152 1155 1175 1190 1193 1287 1289 1301 1303 1306 1317 1335 1342 1345 1357 1361 1363 1376 1385 1399 1420 1426 1428 1430 1435 1437 1444 1445 1448 1451 1452 1453 2817 2870 2889 2890 2902 2908 2913 2916 2923 2926 2928 2930 2933 2944 2955 2965 2976 2979 2983 2989 2991 2995 2995 2996 3010 3017 3025", "to_the_nearest_spectators_Å": ["H10–H(l) 2.06", "H6–H(l) 2.13", "H32–H(l) 2.16"], "structure_Å": "Al1 0.00 0.00 1.85; C2 -0.56 -1.22 3.33; H3 -0.47 -2.27 3.01; H4 0.27 -1.06 4.05; C5 -1.90 -1.02 4.07; H6 -2.71 -1.41 3.43; C7 -2.21 0.45 4.36; H8 -1.42 0.92 4.95; H9 -3.15 0.55 4.92; H10 -2.33 1.03 3.43; C11 -1.89 -1.80 5.39; H12 -1.08 -1.43 6.04; H13 -2.84 -1.68 5.94; H14 -1.72 -2.88 5.23; C15 0.47 1.85 2.49; H16 0.82 2.56 1.72; H17 -0.54 2.20 2.76; C18 1.41 1.95 3.72; H19 1.42 0.98 4.25; C20 2.84 2.27 3.29; H21 3.52 2.30 4.15; H22 2.86 3.27 2.81; H23 3.24 1.55 2.55; C24 0.92 3.00 4.72; H25 0.93 4.00 4.26; H26 1.57 3.03 5.61; H27 -0.11 2.80 5.05; C28 2.64 -1.22 1.91; H29 2.24 -0.22 2.18; H30 1.84 -1.97 2.06; C31 3.78 -1.54 2.90; H32 4.64 -0.90 2.63; C33 3.41 -1.24 4.36; H34 4.24 -1.49 5.03; H35 3.16 -0.18 4.51; H36 2.53 -1.84 4.66; C37 4.21 -3.00 2.79; H38 4.53 -3.26 1.77; H39 3.38 -3.66 3.07; H40 5.06 -3.22 3.46; Al(s) -0.06 -1.60 -0.50; Al(s) 0.81 1.01 -0.61; Al(s) 3.10 -1.18 -0.08; H(l) -2.78 2.57 2.14; H(l) -2.41 -3.49 3.08; H(l) 6.67 -1.30 3.27"}}, "notes": ["On the clean face's lowest proposed path DFT found no saddle, as it only falls towards the products, so there is no top to compare.", "In RPBE the reactant lies above the free molecule at this structure, so barriers and rates from that state mean little there."], "doubts": ["Some of these results are doubtful; see the notes after them."], "notes_on_the_results": {"doubts": ["On PET-MAD 6 of 56 starts of Al(CH3CH(CH2)CH3)3* broke up, so it may split where it reaches the slab, as most of those starts put it in a ready hole in the layer. Its state is only the lowest that stayed whole.", "In rev-vdW-DF2 1 of 4 starts of Al(CH3CH(CH2)CH3)3* on the clean face didn't stay as they were. The lowest of those became Al(CH3CH(CH2)CH3)2* + CH3CH(CH2)CH3*, 0.08 eV above the given state, which may be short-lived.", "Another path has a saddle in rev-vdW-DF2, at +0.28 eV from this top."]}, "run_times": ["a search for a fragment's layers with the learned potential PET-MAD (266 atoms): 10,090 s on 16 vCPUs (AMD EPYC).", "anneals by molecular dynamics, and relaxations with a learned potential, and not DFT (175 atoms): 129 s on one shared H100.", "relaxations with a learned potential, and not DFT (175 atoms): 1 s on one shared H100.", "rev-vdW-DF2 relaxation of a slab in our DFT code, 5 runs (175 atoms): 218 to 546 s each on 16 vCPUs (AMD EPYC).", "rev-vdW-DF2 single point on a slab in our DFT code, with a search for lower electronic states, 2 runs (175 atoms): 88 to 397 s each on 16 vCPUs (AMD EPYC).", "a search for a fragment's poses with the learned potential PET-MAD (150 atoms): 2,524 s on 16 vCPUs (AMD EPYC).", "a search for a step's saddles with the learned potential PET-MAD, 2 runs (150 to 215 atoms): 2,842 to 4,362 s each on 16 vCPUs (AMD EPYC).", "a search for a fragment's poses among spectators with the learned potential PET-MAD (215 atoms): 3,843 s on 16 vCPUs (AMD EPYC).", "rev-vdW-DF2 search for a saddle and its ends in our DFT code, with the learned potential PET-MAD choosing the steps (215 atoms): 4,662 s on 16 vCPUs (AMD EPYC).", "r²SCAN+rVV10 single point on a slab in our DFT code, with a search for lower electronic states (175 atoms): 352 s on 16 vCPUs (AMD EPYC).", "optB88-vdW single point on a slab in our DFT code, with a search for lower electronic states (175 atoms): 151 s on 16 vCPUs (AMD EPYC).", "RPBE single point on a slab in our DFT code, with a search for lower electronic states (175 atoms): 97 s on 16 vCPUs (AMD EPYC).", "rev-vdW-DF2 single point on a slab in our DFT code, with a search for lower electronic states (215 atoms): 271 s on 32 vCPUs (AMD EPYC).", "r²SCAN+rVV10 single point on a slab in our DFT code, with a search for lower electronic states (215 atoms): 201 s on 32 vCPUs (Intel Xeon).", "optB88-vdW single point on a slab in our DFT code, with a search for lower electronic states (215 atoms): 79 s on 32 vCPUs (AMD EPYC).", "RPBE single point on a slab in our DFT code, with a search for lower electronic states (215 atoms): 68 s on 32 vCPUs (AMD EPYC).", "rev-vdW-DF2 force constants of an adsorbate by finite differences in our DFT code, 7 runs (215 atoms): 1,136 to 2,233 s each on 16 vCPUs (AMD EPYC)."]}